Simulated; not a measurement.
{"formula": "Ba2MnHfSe5", "space_group": "Cmc2_1", "property": "lattice thermal conductivity", "of": {"temperature_K": 600}, "method": {"name": "the phonons' Boltzmann equation with three-phonon, four-phonon and isotope scattering but none by spins, and wave-like tunnelling between branches, on forces from r²SCAN+rVV10", "program": "The DFT code, phono3py 4.13 and FourPhonon 1.3, with our own scripts for the force constants", "known_error": "In our test of r²SCAN near 300 K on 7 crystals with such strongly damped phonons, it was typically a factor of 1.4 from the measured value, and mostly too low. None of those was a metal or a magnet, or held hydrogen."}, "notes": ["The crystal is taken as perfectly ordered, and any mixing of its elements on one kind of site, as in a solid solution, would usually lower the conductivity, and greatly if their masses differ widely.", "The conductivity is a mean over directions, for the perfect lattice as it is at 0 K, whether or not that survives to this temperature.", "The force constants were fitted to the forces in 40 randomly displaced supercells, with Born charges found by perturbation theory with PBEsol+U, on the crystal as relaxed in that, with a U of 3.9 eV on Mn.", "The strongest bonds set the cubic forces' share, which says little of a loosely held atom.", "The carriers' medians are weighted by the heat that each mode carries, and that of the free path needn't be the product of the other two. These medians follow whichever modes still carry the heat, so more scattering can raise them.", "The carriers' speed along a direction is only its part that way, and the figures that name no direction are of the mean.", "Branches are counted from the lowest at each wavevector.", "The phonons' mesh has 390 wavevectors, and a listed mode's share of the heat is that of all its equivalent wavevectors together. The modes nearest Γ also stand for the longer waves that the mesh misses, so their shares, and those of the lowest frequencies, depend on the mesh. The four-phonon rates are sampled at random, so the lifetime and share of a mode that is scattered mostly that way can be far off.", "Tunnelling between branches is in the conductivity, and is left out of the shares of the heat and of the medians.", "An element's sites are numbered in the order in which the structure lists them.", "The heat capacity and the diffusivity too are the vibrations' alone.", "Wavevectors q are in the reciprocal axes of the conventional cell. After ≡ comes the shortest equivalent one.", "The values leave out spin–orbit coupling.", "The remaining notes are on the crystal's structure and ground state.", "Without a U, the gap in r²SCAN+rVV10 of a compound with moments on an open d shell can be several times too narrow.", "r²SCAN+rVV10 can choose the wrong magnetic order, or give one to a crystal that really has none."], "caution": "Some of these results are doubtful; see the notes after them.", "structure": {"cell": {"a": 4.145, "b": 18.507, "c": 13.122}, "sites": [["Ba", "4a", 0, 0.1116, 0], ["Ba", "4a", 0, 0.1272, 0.3743], ["Mn", "4a", 0, 0.4386, 0.2429], ["Hf", "4a", 0, 0.2077, 0.6676], ["Se", "4a", 0, 0.0624, 0.6364], ["Se", "4a", 0, 0.2866, 0.0337], ["Se", "4a", 0, 0.3052, 0.3081], ["Se", "4a", 0, 0.3475, 0.6835], ["Se", "4a", 0, 0.5006, 0.4074]], "relaxed_in": "r²SCAN+rVV10", "starting_structure": "a calculated one from the Alexandria database"}, "values": {"conductivity_W_per_m_K": 0.68, "conductivity_by_axis_W_per_m_K": {"a": 1.1, "b": 0.45, "c": 0.51}, "isotopically_pure_conductivity_W_per_m_K": 0.68, "conductivity_in_100_nm_grains_W_per_m_K": 0.6, "conductivity_by_axis_within_one_100_nm_grain_W_per_m_K": {"a": 0.95, "b": 0.4, "c": 0.44}, "frequency_below_which_heat_is_carried_in_100_nm_grains_cm-1": {"50%": 35, "90%": 92}, "percent_of_heat_by_the_lowest_three_branches_in_100_nm_grains": 57, "lattice_thermal_diffusivity_mm2_per_s": 0.46, "isochoric_heat_capacity_MJ_per_m3_K": 1.47, "heat_carriers": {"median_free_path_nm": 10, "median_speed_km_per_s": 1.6, "median_lifetime_ps": 5.5, "percent_of_heat_capacity_that_carries_half_the_heat": 0.8}, "heat_carriers_along_the_best_direction": {"median_speed_km_per_s": 1.4, "median_lifetime_ps": 4.1, "percent_of_heat_capacity_that_carries_half_the_heat": 0.9}, "heat_carriers_along_the_worst_direction": {"median_speed_km_per_s": 1.2, "median_lifetime_ps": 9.6, "percent_of_heat_capacity_that_carries_half_the_heat": 0.15}, "frequency_below_which_heat_is_carried_cm-1": {"50%": 30, "90%": 86}, "percent_of_heat_by_frequency_cm-1": {"0 to 20": 30, "20 to 40": 34, "40 to 60": 17, "60 to 80": 7, "80 to 100": 5, "100 to 120": 3, "over 120": 4}, "percent_of_heat_by_branch": {"1": 23, "2": 20, "3": 19, "4": 7, "5": 5, "6": 2, "7 to 54": 24}, "modes_that_carry_the_most_heat": [{"branch": 3, "at": "q = (0, 0, 1/5)", "equivalent_wavevectors": 2, "frequency_cm-1": 16, "speed_km_per_s": 3.2, "lifetime_ps": 20, "percent_of_heat": 2.7}, {"branch": 1, "at": "q = (1/13, 0, 0)", "equivalent_wavevectors": 2, "frequency_cm-1": 14, "speed_km_per_s": 2.2, "lifetime_ps": 32, "percent_of_heat": 2.7}, {"branch": 2, "at": "q = (1/13, 0, 1/5)", "equivalent_wavevectors": 4, "frequency_cm-1": 16, "speed_km_per_s": 2.0, "lifetime_ps": 22, "percent_of_heat": 2.4}, {"branch": 3, "at": "q = (1/13, 0, 0)", "equivalent_wavevectors": 2, "frequency_cm-1": 24, "speed_km_per_s": 3.8, "lifetime_ps": 9.2, "percent_of_heat": 2.3}, {"branch": 3, "at": "q = (0, 1/3, 1/5)", "equivalent_wavevectors": 4, "frequency_cm-1": 25, "speed_km_per_s": 2.8, "lifetime_ps": 9.8, "percent_of_heat": 2.1}, {"branch": 1, "at": "q = (1/13, 0, 1/5)", "equivalent_wavevectors": 4, "frequency_cm-1": 15, "speed_km_per_s": 1.8, "lifetime_ps": 23, "percent_of_heat": 2.1}, {"branch": 3, "at": "q = (0, 1/3, 0)", "equivalent_wavevectors": 2, "frequency_cm-1": 18, "speed_km_per_s": 2.8, "lifetime_ps": 15, "percent_of_heat": 2.1}, {"branch": 2, "at": "q = (1/13, 1/3, 1/5)", "equivalent_wavevectors": 8, "frequency_cm-1": 19, "speed_km_per_s": 1.8, "lifetime_ps": 13, "percent_of_heat": 2.0}], "heat_capacity_weighted_anharmonic_linewidth_percent_of_frequency": 5.9, "cubic_forces_at_classical_thermal_displacements_percent_of_harmonic": 28, "four_phonon_percent_of_heat_carrying_phonons_scattering": 15, "tunnelling_percent_of_conductivity": 28}, "ground_state": {"method": "r²SCAN+rVV10", "program": "dft", "energy_above_hull_meV_per_atom": 34, "magnetic_order": "antiferromagnetic"}, "notes_on_the_results": {"notes": ["The forces are those of the antiferromagnetic state that was calculated, at 0 K. Its spins then have less symmetry than the crystal, so the fit averages the force constants over their domains, and misses the harmonic forces by 0.3%. Heat that the spins carry is left out, and so is their scattering of phonons. That scattering would lower the lattice's part, above all where the spins are disordered. In our test at 300 K, MnF₂, MnO and MnTe, and NiO and Fe₂O₃ with a U, came out at 0.7 to 1.4 times their measured conductivities, but Cr₂O₃ at 3.4 times.", "The conductivity would be 15% higher without four-phonon scattering, and 2% lower in the relaxation-time approximation.", "Our own correction for the longest sound waves, which phono3py's mesh samples poorly, gives 10% of the conductivity.", "The grains' walls are taken to scatter every phonon. The conductivity in grains includes 0.19 W/(m K) of tunnelling, which was calculated again with the walls' scattering added to the modes' widths. The values by axis within one grain include tunnelling.", "Tunnelling isn't calculated again for the mean values without four-phonon scattering and with one isotope of each element, but is held at 0.19 W/(m K).", "By the fitted force constants, the lowest optical mode at Γ is 33 cm⁻¹, with 45% of its kinetic energy on Se (15% on Se1 and 13% on Se2), 29% on Ba (18% on Ba1 and 11% on Ba2) and 22% on Hf; and the lowest mode of the waves that double the cell, at the zone-boundary point q = (1, 0, 0) ≡ (0, 1, 0), is 21 cm⁻¹, moving the atoms mostly along c, with 44% of its kinetic energy on Ba (25% on Ba2 and 19% on Ba1), 33% on Se (11% on Se4 and 11% on Se2) and 22% on Hf. Under 40 cm⁻¹ the fit can be off by tens of cm⁻¹, and can hide a weak instability. A mode can be low because its atoms are heavy, so these shares needn't show which atom is held most loosely.", "At 600 K its phonons are strongly damped. Heat then also shifts their frequencies, which is left out, and can change the value by a third or more.", "A separate calculation of its harmonic spectrum, by frozen waves, found no imaginary mode at its own wavevectors."]}, "run_times": {"this_property": ["Drawing of randomly displaced supercells: 3 s on 4 vCPUs (AMD EPYC).", "r²SCAN+rVV10 single point, 44 runs (spin-polarised): from 76 s (108 atoms, 4 k-points) to 20 min (180 atoms, 2×2×2 k-mesh) on 16 vCPUs, summing to 2.6 h.", "PBEsol+U single point, 3 runs (36 atoms, spin-polarised): from 33 s (12 k-points) to 43 s (48 k-points) on 16 vCPUs, summing to 1.9 min.", "PBEsol+U relaxation (36 atoms, 24 k-points, spin-polarised, 6 steps): 33 s on 16 vCPUs (AMD EPYC).", "PBEsol+U single point with band energies, 2 runs (36 atoms, 40 k-points, spin-polarised): 56 s (bands at 25 k-points) and 5.6 min (bands at 78 k-points) on 16 vCPUs.", "PBEsol+U DFPT permittivity and Born charges with their ground state (36 atoms, 40 k-points, spin-polarised): 4.4 h on 32 vCPUs (Intel Xeon).", "phono3py and FourPhonon, phonon Boltzmann transport with three-phonon scattering and randomly sampled four-phonon processes, after a fit of force constants to given forces (18 atoms, 390 three-phonon q-points): 3.6 min on 16 vCPUs (AMD EPYC).", "Together these used 185 vCPU-hours."]}}